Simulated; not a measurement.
{"formula": "EuAcMg2", "space_group": "P4/mmm", "property": "Bader charges", "method": {"name": "r²SCAN, with Bader's analysis of the density", "program": "our DFT code", "known_error": "In our tests on over 100 crystals, our DFT code's and VASP's mean charges of an element differed by 0.01 e in the median, and by about 0.3 e at most, in perchlorates, where our DFT code's match a calculation with all the electrons."}, "notes": ["A Bader charge is not an oxidation state: in a salt it's usually smaller, and in an alloy it also counts how the atoms share the space.", "Our own script averages the atoms' charges, and gives any maximum of the density on a bond between two like atoms of a non-metal or metalloid to those atoms.", "Electrons between the atoms, as in an electride, count as an atom's unless the density has a maximum there.", "The values leave out spin–orbit coupling.", "The remaining notes are on the crystal's structure and ground state.", "r²SCAN puts Eu's filled 4f levels too high, which narrows the gap of a compound of divalent Eu or closes it, and its volume can be 5% too small.", "r²SCAN can choose the wrong magnetic order in a metal."], "values": {"mean_charges_e": {"Eu": 0.87, "Ac": 0.59, "Mg": -0.73}, "mean_basin_volumes_Å3": {"Eu": 28.4, "Ac": 39.6, "Mg": 34.4}}, "structure": {"cell": {"a": 5.765, "c": 4.118}, "sites": [["Eu", "1a", 0, 0, 0], ["Ac", "1c", 0.5, 0.5, 0], ["Mg", "2e", 0, 0.5, 0.5]], "relaxed_in": "r²SCAN", "starting_structure": "a calculated one from the Alexandria database"}, "ground_state": {"method": "r²SCAN", "program": "our DFT code", "energy_above_hull_meV_per_atom": 15, "magnetic_order": "antiferromagnetic"}, "run_times": {"this_property": ["Our DFT code, r²SCAN single point with Bader charges (8 atoms, 768 k-points, spin-polarised): 52 s on 16 vCPUs (Intel Xeon)."]}}